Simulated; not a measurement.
{"formula": "Fe2Ni", "space_group": "Cmcm", "property": "magnetocrystalline anisotropy and orbital moments", "method": {"name": "r²SCAN with spin–orbit coupling, in the projected form, by second variation, summed by tetrahedra", "program": "dft", "known_error": "On 20 ferromagnetic metals in our tests, given their measured structures and orders, it had the measured easy direction for 16 and the anisotropy constant within a factor of two for 10, but another order can reverse its sign. r²SCAN has no unique form for spins that can tilt. On 60 random magnets with small cells, in the DFT code but with smearing, older PAW data and coarser k-meshes, the spin–orbit part in its multicollinear form, which we trust less, differed from the projected form's by a median of 21%, and had the other sign for 6. In the projected form, second variation came within 10% of self-consistent runs for 56 of the 58 of those that had both."}, "notes": ["The anisotropy field is 2K/M, the magnetic hardness is √(K/μ₀M²), and the bound on the energy product is for a coercivity as large as that field.", "The anisotropy is for 0 K, and includes the dipolar energy. We haven't tested the orbital moments against measurements.", "An element's sites are numbered as they come in the structure.", "The remaining notes are on the crystal's structure and ground state.", "r²SCAN puts the magnetic metals Cr, Fe and Co too low in energy beside many of their compounds, so one that has been made can seem unstable, most of all where that element is among its competing phases.", "r²SCAN can give a metal moments that are too large, or that the real one lacks, and can choose the wrong order."], "caution": "The crystal's structure or ground state is in some doubt; see the notes after the results.", "structure": {"cell": {"a": 3.228, "b": 11.513, "c": 3.736}, "sites": [["Fe", "4c", 0, 0.0829, 0.25], ["Fe", "4c", 0, 0.7511, 0.25], ["Ni", "4c", 0, 0.4214, 0.25]], "relaxed_in": "r²SCAN", "starting_structure": "a calculated one from the Alexandria database"}, "values": {"anisotropy_constant_MJ_per_m3": 0.19, "anisotropy_energy_meV_per_magnetic_atom": 0.014, "easy_axis": "b", "hard_axis": "a", "direction_is_clear_of_the_k_point_error": true, "anisotropy_field_T": 0.22, "magnetic_hardness_parameter": 0.23, "bound_on_the_energy_product_kJ_per_m3": 350, "spin_magnetisation_T": 2.2, "orbital_moments_μB": {"spins along b": {"Fe1": 0.05, "Fe2": 0.05, "Ni": 0.052}, "spins along c": {"Fe1": 0.051, "Fe2": 0.048, "Ni": 0.051}}}, "ground_state": {"method": "r²SCAN", "program": "dft", "energy_above_hull_meV_per_atom": 37, "magnetic_order": "ferromagnetic"}, "notes_on_the_results": {"notes": ["Spin–orbit coupling is added to the collinear state by second variation. In r²SCAN the spin moments within atomic spheres are Fe1 3.05, Fe2 2.91, Ni 0.90 μB. The magnetic atoms are taken to be those of Fe1, Fe2 and Ni.", "The easiest direction is b. Spins along c cost 0.0141 meV per magnetic atom more, and along a, the hardest, 0.0250. The barrier between the first two is K = 0.195 MJ/m³, to within about 0.015 from the k-points and how they are summed.", "In meV per magnetic atom, the energy along c less that along b is made of +0.0147 from spin–orbit coupling in second variation with smearing, +0.0013 from removing the smearing and −0.0019 from the dipolar fields between the atoms (without a sample's shape). Half the change in each element's spin–orbit energy is Fe +0.0093, Ni +0.0054. That splits what two elements cause together equally between them, and would add up to the first part if second order were exact.", "Orbital moments are means over a site's atoms, projected on orthogonalised (Löwdin) atomic orbitals, in second variation, and positive where parallel to the atom's spin.", "The dipolar part is summed over the spin density of the run without spin–orbit coupling. It leaves out each atom's field on itself, taking an atom to be all the points that lie nearest to it. With touching spheres as the atoms, it would be −0.0022 meV per magnetic atom, in place of −0.0019.", "In its projected form, r²SCAN sees the spin density only along the direction that is being tested, so a tilt of the spins away from that direction has no exchange field.", "The finest k-mesh has 4,608 points. The directions' energies are summed on it by tetrahedra, which have no smearing but converge more slowly with the k-mesh. The density, the spin and orbital moments and the elements' shares have a Gaussian smearing of 0.1 eV. The PAW data and the cutoff, of 561 eV, are the defaults of the DFT code.", "The remaining notes are on the crystal's structure and ground state.", "Learned potentials relaxed some other structures of this formula and put them higher, and DFT didn't calculate them, so one may still be lower."]}, "run_times": {"this_property": ["r²SCAN single point (6 atoms, 576 k-points, spin-polarised): 17 s on 4 vCPUs (Intel Xeon).", "NumPy and SciPy, dipolar sum over the spin density: 2 s on 4 vCPUs (Intel Xeon).", "r²SCAN single point with force-theorem magnetic anisotropy, continued from the converged state (6 atoms, 576 k-points, 4,608-point k-mesh for the non-self-consistent bands, spin-polarised): 3.1 min on 4 vCPUs (Intel Xeon).", "Together these used 14 vCPU-minutes."]}}